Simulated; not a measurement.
{"formula": "MgCr3(SO4)6", "space_group": "P1", "property": "band gap", "method": {"name": "HSE06, without phonons or spin–orbit coupling", "program": "dft", "known_error": "In our tests on 44 magnetic insulators of 3d metals, HSE06 missed the measured gap, mostly an edge of absorption, by 0.7 eV on average, and was usually too wide."}, "notes": ["The least direct gap is taken within one spin.", "HSE06 can hold up moments and open a false gap in a compound that is really a metal, as many with one d electron or a mixed valence are.", "Coordinates of k are in the reciprocal axes of the conventional cell.", "The remaining notes are on the crystal's structure and ground state.", "r²SCAN+U can choose the wrong magnetic order, or give one to a crystal that really has none."], "values": {"band_gap_eV": 1.07, "gap_type": "indirect, but nearly direct", "valence_top_at": "zone-boundary point k = (0, 0.5, 0)", "conduction_bottom_at": "Γ", "least_direct_gap_eV": 1.09, "least_direct_gap_at": "zone-boundary point k = (0, 0.5, 0)", "sizes_of_the_largest_moments_within_atomic_spheres_μB": {"Cr": 2.45}}, "structure": {"cell": {"a": 8.202, "b": 8.115, "c": 8.774, "alpha": 62.92, "beta": 63.82, "gamma": 60.91}, "sites": [["Mg", "1a", -0.0065, 0.0139, 0.0083], ["Cr", "1a", 0.1741, 0.5161, 0.2997], ["Cr", "1a", 0.4709, 0.7994, 0.4243], ["Cr", "1a", 0.6811, 0.0129, 0.8088], ["S", "1a", 0.0762, 0.111, 0.6021], ["S", "1a", 0.3019, 0.8934, 0.1155], ["S", "1a", 0.3674, 0.409, 0.6139], ["S", "1a", 0.5474, 0.1992, 0.1173], ["S", "1a", 0.7847, 0.7023, 0.5996], ["S", "1a", 0.861, 0.6444, 0.1051], ["O", "1a", 0.0559, 0.5446, 0.1347], ["O", "1a", 0.116, 0.2732, 0.4422], ["O", "1a", 0.0998, 0.1172, 0.755], ["O", "1a", 0.1555, 0.0911, 0.0814], ["O", "1a", 0.1931, 0.462, 0.7506], ["O", "1a", 0.2109, 0.9171, 0.5709], ["O", "1a", 0.2162, 0.7675, 0.1082], ["O", "1a", 0.3257, 0.8026, 0.2957], ["O", "1a", 0.3383, 0.4363, 0.4476], ["O", "1a", 0.4225, 0.396, 0.1363], ["O", "1a", 0.486, 0.5361, 0.5586], ["O", "1a", 0.4478, 0.059, 0.2552], ["O", "1a", 0.4909, 0.8776, 0.9802], ["O", "1a", 0.5008, 0.2004, 0.6633], ["O", "1a", 0.5677, 0.2065, 0.9383], ["O", "1a", 0.5918, 0.8206, 0.5518], ["O", "1a", 0.7224, 0.6904, 0.273], ["O", "1a", 0.7356, 0.14, 0.1413], ["O", "1a", 0.8001, 0.826, 0.6705], ["O", "1a", 0.7861, 0.5102, 0.7194], ["O", "1a", 0.8175, 0.5364, 0.0485], ["O", "1a", 0.8645, 0.8474, 0.9647], ["O", "1a", 0.8755, 0.1328, 0.6337], ["O", "1a", 0.945, 0.6967, 0.4282]], "relaxed_in": "r²SCAN+U (U = 1 eV on Cr)", "starting_structure": "a calculated one from the Materials Project"}, "ground_state": {"method": "r²SCAN+U", "program": "dft", "energy_above_hull_meV_per_atom": 75, "band_gap_eV": 0.19, "magnetic_order": "ferromagnetic"}, "notes_on_the_results": {"notes": ["Both edges belong to the majority spin.", "The remaining notes are on the crystal's structure and ground state.", "Another structure of this formula, one from the Materials Project in space group R3, lies 62 meV per atom below the crystal."]}, "run_times": {"this_property": ["HSE06 single point with band energies, 2 runs (34 atoms, 3×3×3 k-mesh, bands at 7 k-points, spin-polarised): 3.2 min each on 32 vCPUs (Intel Xeon)."]}}